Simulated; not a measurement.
{"formula": "CeVO4", "space_group": "I4_1/amd", "property": "the elastic constants, and the bulk, shear and Young's moduli, in a hybrid", "method": {"name": "small strains in a hybrid, starting from the crystal as relaxed in B3LYP", "program": "dft", "run_in": "B3LYP", "as_run": ["The DFT code strained the relaxed crystal in B3LYP. Its stresses aren't corrected for its coarse k-mesh, since we make no such correction for a magnetic insulator."], "by_quantity": ["bulk modulus: B3LYP, Hill's mean"], "in_general": "The crystal is strained slightly along each independent direction, in the hybrid that relaxed it and its own magnetic order. Each cell's atoms are relaxed on a coarse k-mesh, and r²SCAN's change of stress on a fine one corrects for that, except in a magnetic or correlated insulator, or where a strain nearly closes r²SCAN's gap. The moduli are Hill's means at 0 K. The DFT code relaxes the crystal and each strained cell's atoms, and gives the stresses. Our own scripts combine them and fit the constants."}, "notes": ["The DFT code strained the relaxed crystal in B3LYP. Its stresses aren't corrected for its coarse k-mesh, since we make no such correction for a magnetic insulator."], "caution": "Some of these results are doubtful; see the notes after them.", "values": {"bulk_modulus_in_GPa": 111, "shear_modulus_in_GPa": 40, "Young's_modulus_in_GPa": 107}, "structure": {"origin_choice": 2, "cell": {"a": 7.462, "c": 6.543}, "sites": [["Ce", "4a", 0, 0.75, 0.125], ["V", "4b", 0, 0.25, 0.375], ["O", "16h", 0, 0.0732, 0.2086]], "relaxed_in": "B3LYP", "starting_structure": "a measured one from the Crystallography Open Database"}, "notes_on_the_results": {"notes": ["Elastic constants in GPa (atoms relaxed under strains of about 1%, x along a and y in the plane of a and b, averaged over magnetic domains): C₁₁ = 191, C₁₂ = 34.1, C₁₃ = 74.7, C₃₃ = 289, C₄₄ = 39.7, C₆₆ = 10.5.", "A polycrystal, by Hill's mean: bulk modulus 111 GPa, shear modulus 39.8 GPa, Young's modulus 107 GPa, Poisson's ratio 0.34. The crystal is so anisotropic that the mean is only a rough guide, since Reuss's and Voigt's bounds put the shear modulus between 29.1 and 50.5 GPa."]}, "run_times": {"this_calculation": ["B3LYP relaxation in a fixed cell for the elastic constants, 9 runs (24 atoms, 30 k-points, spin-polarised): from 12 min (2 steps) to 2.1 h (8 steps) on 16 vCPUs, summing to 8.4 h."]}}